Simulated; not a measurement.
{"formula": "NaCaAlF6", "space_group": "P2_1/c", "property": "electric field gradients and quadrupole couplings", "method": {"name": "r²SCAN", "program": "dft", "known_error": "In our tests on 74 crystals, 83 quadrupole couplings of various elements lay typically 10% from the measured ones, and within 25% four times in five, though small ones can be far off."}, "notes": ["The gradients are for atoms at rest. Vzz is the tensor's principal value of largest size. A coupling is the size of eQVzz/h, for the isotope's tabulated quadrupole moment Q (Stone, IAEA, INDC(NDS)-0833, 2021). A site's number counts its element's sites in the structure's order.", "The remaining notes are on the crystal's structure and ground state.", "A real form can lie above another if it is made at high pressure or temperature. DFT can also misrank two forms, as r²SCAN puts rutile above anatase, and hcp Co above bcc.", "The gap of a halide in r²SCAN is typically 25 to 35% too narrow, by our tests."], "caution": "Some of these results are doubtful; see the notes after them.", "structure": {"cell": {"a": 8.672, "b": 5.186, "c": 20.264, "beta": 91.94}, "sites": [["Na", "4e", 0.0273, 0.2388, 0.3183], ["Na", "4e", 0.0445, 0.2056, 0.0629], ["Ca", "4e", 0.3616, 0.2407, 0.6892], ["Ca", "4e", 0.3656, 0.1874, 0.9364], ["Al", "4e", 0.2551, 0.6888, 0.073], ["Al", "4e", 0.2554, 0.7449, 0.3205], ["F", "4e", 0.0793, 0.7224, 0.5325], ["F", "4e", 0.0924, 0.6436, 0.7747], ["F", "4e", 0.1527, 0.5533, 0.3818], ["F", "4e", 0.1581, 0.008, 0.6332], ["F", "4e", 0.2317, 0.5332, 0.6263], ["F", "4e", 0.2405, 0.02, 0.3734], ["F", "4e", 0.2553, 0.0467, 0.7722], ["F", "4e", 0.2678, 0.0979, 0.5218], ["F", "4e", 0.3754, 0.6341, 0.5171], ["F", "4e", 0.3916, 0.5949, 0.7658], ["F", "4e", 0.43, 0.6266, 0.365], ["F", "4e", 0.4338, 0.6028, 0.1167]], "relaxed_in": "r²SCAN", "starting_structure": "a calculated one from the Materials Project"}, "values": {"sites": {"Na1": {"Vzz_1e21_V_per_m2": 0.65, "asymmetry": 0.78, "isotope": "23Na", "quadrupole_coupling_size_MHz": 1.63, "highest_NQR_line_MHz": 0.895}, "Na2": {"Vzz_1e21_V_per_m2": -0.95, "asymmetry": 0.99, "isotope": "23Na", "quadrupole_coupling_size_MHz": 2.4, "highest_NQR_line_MHz": 1.38}, "Ca1": {"Vzz_1e21_V_per_m2": -2.64, "asymmetry": 0.45, "isotope": "43Ca", "quadrupole_coupling_size_MHz": 2.61, "highest_NQR_line_MHz": 0.547}, "Ca2": {"Vzz_1e21_V_per_m2": 2.87, "asymmetry": 0.15, "isotope": "43Ca", "quadrupole_coupling_size_MHz": 2.83, "highest_NQR_line_MHz": 0.605}, "Al1": {"Vzz_1e21_V_per_m2": -0.72, "asymmetry": 0.12, "Vzz_axis": "towards a neighbouring F", "isotope": "27Al", "quadrupole_coupling_size_MHz": 2.55, "highest_NQR_line_MHz": 0.762}, "Al2": {"Vzz_1e21_V_per_m2": 0.86, "asymmetry": 0.27, "Vzz_axis": "towards a neighbouring F", "isotope": "27Al", "quadrupole_coupling_size_MHz": 3.05, "highest_NQR_line_MHz": 0.903}, "F1": {"Vzz_1e21_V_per_m2": 5.96, "asymmetry": 0.18}, "F2": {"Vzz_1e21_V_per_m2": 6.12, "asymmetry": 0.15}, "F3": {"Vzz_1e21_V_per_m2": 5.3, "asymmetry": 0.59}, "F4": {"Vzz_1e21_V_per_m2": 4.88, "asymmetry": 0.52}, "F5": {"Vzz_1e21_V_per_m2": 6.32, "asymmetry": 0.23}, "F6": {"Vzz_1e21_V_per_m2": 6.81, "asymmetry": 0.19}, "F7": {"Vzz_1e21_V_per_m2": 6.56, "asymmetry": 0.41}, "F8": {"Vzz_1e21_V_per_m2": 6.78, "asymmetry": 0.37}, "F9": {"Vzz_1e21_V_per_m2": 5.61, "asymmetry": 0.6}, "F10": {"Vzz_1e21_V_per_m2": 6.07, "asymmetry": 0.62}, "F11": {"Vzz_1e21_V_per_m2": 5.23, "asymmetry": 0.7}, "F12": {"Vzz_1e21_V_per_m2": -4.48, "asymmetry": 0.95}}}, "ground_state": {"method": "r²SCAN", "program": "dft", "energy_above_hull_meV_per_atom": 6, "magnetic_order": "none"}, "notes_on_the_results": {"notes": ["By Löwdin's projections, Al1's p orbital along the axis of Vzz holds 0.38 electrons, and the two across it 0.38 each on average; Al2's p orbital along the axis of Vzz holds 0.37 electrons, and the two across it 0.37 each on average. These counts move charge from anions to cations, so they compare only between sites with like neighbours, and to about 0.03 electron. In our tests an imbalance of under 0.2 electron followed the gradient poorly.", "Where the asymmetry is near 1, Vzz's sign and axis say little.", "The remaining notes are on the crystal's structure and ground state.", "The crystal lies 6 meV per atom above another structure of this formula, a measured one (COD 1000417) in space group P321."]}, "run_times": {"this_property": ["r²SCAN single point with electric field gradients (72 atoms, 48 k-points): 48 s on 16 vCPUs (Intel Xeon).", "r²SCAN single point (72 atoms, 48 k-points): 72 s on 16 vCPUs (Intel Xeon).", "Together these used 32 vCPU-minutes."]}}